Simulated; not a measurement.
{"formula": "SrYNiSe3", "space_group": "C2/m", "property": "electric field gradients and quadrupole couplings", "method": {"name": "r²SCAN", "program": "our DFT code", "known_error": "In our tests on 74 crystals, none a known magnet or with a U, 83 quadrupole couplings lay typically 10% from the measured ones, but small ones can be far off, and in four salts with nearly degenerate d orbitals Fe's Mössbauer splittings were mostly 1.6 to 3 times too large."}, "notes": ["The gradients are for atoms at rest. Vzz is the tensor's principal value of largest size. A coupling is the size of eQVzz/h, for the isotope's tabulated quadrupole moment Q (Stone, IAEA, INDC(NDS)-0833, 2021). A site's number counts its element's sites in the structure's order.", "The gradient at Ni is less sure than the known error says. In our repeats of gradients over 0.3 × 10²¹ V/m² that passed our other checks, our DFT code's and VASP's sizes differed by over a quarter at 17 of 48 sites of Ni and 12 of 44 of Ir, against 4% of all others.", "The gradients are those of the magnetic state, whose order, uneven filling of the orbitals or slight distortion can give a site a gradient or an asymmetry that the structure's symmetry forbids. Where it makes a site's atoms differ, the largest is given. An NQR line leaves out the hyperfine field of that order, which would split it.", "The remaining notes are on the crystal's structure and ground state.", "Without a U, r²SCAN can turn an insulating sulfide or selenide with moments into a metal, as r²SCAN did GaV₄S₈ in our tests, though most such metals had no gap in HSE06 either.", "r²SCAN can give a metal moments that are too large, or that the real one lacks, and can choose the wrong order."], "caution": "Some of these results are doubtful; see the notes after them.", "values": {"sites": {"Sr": {"Vzz_1e21_V_per_m2": 2.35, "asymmetry": 0.86, "isotope": "87Sr", "quadrupole_coupling_size_MHz": 17.3, "highest_NQR_line_MHz": 2.71}, "Y1": {"Vzz_1e21_V_per_m2": -1.48, "asymmetry": 0.91}, "Y2": {"Vzz_1e21_V_per_m2": 0.98, "asymmetry": 0.72}, "Ni": {"Vzz_1e21_V_per_m2": 12.7, "asymmetry": 0.19, "Vzz_axis": "towards a neighbouring Se", "isotope": "61Ni", "quadrupole_coupling_size_MHz": 49.6, "highest_NQR_line_MHz": 24.9}, "Se1": {"Vzz_1e21_V_per_m2": 8.86, "asymmetry": 0.53}, "Se2": {"Vzz_1e21_V_per_m2": 7.23, "asymmetry": 0.18}, "Se3": {"Vzz_1e21_V_per_m2": 9.85, "asymmetry": 0.04}}}, "structure": {"cell": {"a": 13.58, "b": 4.07, "c": 10.569, "beta": 93.14}, "sites": [["Sr", "4i", 0.249, 0, 0.265], ["Y", "2a", 0, 0, 0], ["Y", "2c", 0, 0, 0.5], ["Ni", "4i", 0.4776, 0, 0.7538], ["Se", "4i", 0.0786, 0, 0.7534], ["Se", "4i", 0.3629, 0, 0.9208], ["Se", "4i", 0.3639, 0, 0.5656]], "relaxed_in": "r²SCAN", "starting_structure": "a calculated one from the Alexandria database"}, "ground_state": {"method": "r²SCAN", "program": "our DFT code", "energy_above_hull_meV_per_atom": 71, "magnetic_order": "antiferromagnetic", "kind_of_order_is_decided_in_this_method": false}, "notes_on_the_results": {"notes": ["By Löwdin's projections, Ni's d orbitals hold 8.81 electrons, and dxy + dx²−y² − (dxz + dyz)/2 − dz² is +0.37, with z along the axis of Vzz. These counts move charge from anions to cations, so they compare only between sites with like neighbours, and to about 0.03 electron. A positive imbalance makes Vzz more positive, but uneven p orbitals, which aren't counted, often outweigh it.", "At Sr, Y1, Y2, Se1, Se2 and Se3, a coarser mesh of k-points may change the gradient by up to a quarter, or by 0.04 × 10²¹ V/m² where it is small.", "Where the asymmetry is near 1, Vzz's sign and axis say little.", "The remaining notes are on the crystal's structure and ground state.", "The crystal's relaxation began in space group Cmcm with 12 atoms in the primitive cell, and didn't keep that symmetry.", "The magnetic order is undecided, since the lowest states are too close to rank with confidence."]}, "run_times": {"this_property": ["Our DFT code, r²SCAN single point with electric field gradients, 2 runs (24 atoms, spin-polarised): 2.4 min (160 k-points) and 5.6 min (375 k-points) on 16 vCPUs (Intel Xeon).", "Our DFT code, r²SCAN single point (24 atoms, 160 k-points, spin-polarised): 3.5 min on 16 vCPUs (Intel Xeon).", "Together these used 3.0 vCPU-hours."]}}